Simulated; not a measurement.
{"formula": "CaP2N4", "space_group": "Cc", "property": "Seebeck coefficient against doping and temperature", "of": {"carriers": "holes"}, "method": {"name": "Boltzmann equation at a constant relaxation time, on HSE06's bands with spin–orbit coupling, as our own script fitted them to its levels and r²SCAN's", "program": "The DFT code and BoltzTraP2 26.3.1", "known_error": "In our only tests with gaps over 1 eV in r²SCAN, on three oxides and TiCoSb, whose gaps reach 2.2 eV, it fell short of all 14 measured coefficients, typically by a third."}, "notes": ["BoltzTraP2 interpolated the bands from 403 k-points that symmetry leaves distinct, and misses further points near the edges by about 1 meV.", "Each mass is that of one parabolic band with as many holes and the same conductivity or Seebeck coefficient.", "While one sign of carrier conducts, the coefficient depends on how the relaxation time changes with energy, and not on its length. The second set of values has scattering in proportion to the density of states, which in doped crystals missed measurements by more, nearly always falling short, and sometimes had the wrong sign.", "The highest power factor is sought among the dopings of 10¹⁷ to 10²¹ per cm³ that give the coefficient the carriers' own sign, and leave the Fermi level within 0.5 eV of the gap.", "Doping only moves the Fermi level in the static crystal's bands, which is crude at 10²¹ per cm³. Phonon drag and polarons are left out, and whether the crystal can be so doped or so heated isn't calculated.", "The remaining notes are on the crystal's structure and ground state.", "The gap in r²SCAN is typically 20 to 30% too narrow, by our tests."], "caution": "Some of these results are doubtful; see the notes after them.", "structure": {"cell": {"a": 6.896, "b": 11.502, "c": 5.325, "beta": 129.46}, "sites": [["Ca", "4a", 0, 0.1299, 0], ["P", "4a", 0.0099, 0.4793, 0.1313], ["P", "4a", 0.3095, 0.1853, 0.7864], ["N", "4a", 0.0294, 0.2367, 0.591], ["N", "4a", 0.1848, 0.492, 0.0233], ["N", "4a", 0.2685, 0.0626, 0.9044], ["N", "4a", 0.3978, 0.1561, 0.5649]], "relaxed_in": "r²SCAN", "starting_structure": "a guess, made by putting other elements into another crystal's structure, and relaxing or resizing it with learned potentials"}, "values": {"net_doping_per_cm3": [1e+18, 1e+19, 1e+20, 1e+21], "seebeck_coefficient_microvolt_per_K": {"300 K": [612, 414, 226, 85], "600 K": [706, 508, 312, 128], "900 K": [743, 545, 347, 150]}, "seebeck_coefficient_with_scattering_by_density_of_states_microvolt_per_K": {"300 K": [544, 348, 163, 59], "600 K": [655, 457, 265, 118], "900 K": [717, 519, 323, 147]}, "seebeck_coefficient_by_axis_microvolt_per_K": {"best conducting": {"300 K": [616, 418, 230, 90], "600 K": [712, 514, 318, 133], "900 K": [748, 550, 352, 154]}, "second": {"300 K": [594, 396, 206, 46], "600 K": [666, 467, 270, 76], "900 K": [699, 501, 303, 106]}, "third": {"300 K": [583, 386, 194, 27], "600 K": [652, 454, 257, 67], "900 K": [692, 494, 296, 108]}}, "conductivity_over_relaxation_time_1e18_per_ohm_m_s": {"300 K": [0.022, 0.22, 2.1, 20], "600 K": [0.02, 0.2, 2.0, 18], "900 K": [0.018, 0.18, 1.8, 17]}, "conductivity_over_relaxation_time_by_axis_1e18_per_ohm_m_s": {"best conducting": {"300 K": [0.055, 0.55, 5.5, 53], "600 K": [0.053, 0.53, 5.2, 50], "900 K": [0.05, 0.5, 4.9, 47]}, "second": {"300 K": [0.0066, 0.066, 0.63, 4.2], "600 K": [0.0048, 0.048, 0.46, 3.2], "900 K": [0.0036, 0.036, 0.35, 2.6]}, "third": {"300 K": [0.0038, 0.038, 0.36, 1.9], "600 K": [0.0025, 0.025, 0.24, 1.5], "900 K": [0.0018, 0.018, 0.17, 1.2]}}, "fermi_level_below_the_valence_band_top_eV": {"300 K": [-0.12, -0.06, 0.01, 0.13], "600 K": [-0.29, -0.17, -0.05, 0.11], "900 K": [-0.49, -0.31, -0.13, 0.09]}, "conductivity_mass_in_electron_masses": {"300 K": [1.3, 1.3, 1.3, 1.4], "600 K": [1.4, 1.4, 1.4, 1.5], "900 K": [1.5, 1.5, 1.6, 1.7]}, "seebeck_mass_in_electron_masses": {"300 K": [2.5, 2.5, 2.6, 3.0], "600 K": [2.6, 2.6, 2.6, 2.4], "900 K": [2.3, 2.3, 2.3, 2.0]}, "highest_power_factor_over_relaxation_time_1e10_W_per_m_K2_s": {"300 K": 15, "600 K": 32, "900 K": 40}, "doping_at_that_power_factor_per_cm3": {"300 K": 6e+20, "600 K": 6e+20, "900 K": 7e+20}, "seebeck_coefficient_at_that_power_factor_microvolt_per_K": {"300 K": 108, "600 K": 164, "900 K": 180}, "gap_of_these_bands_eV": 5.0}, "ground_state": {"method": "r²SCAN", "program": "dft", "energy_above_hull_meV_per_atom": 77, "magnetic_order": "none"}, "notes_on_the_results": {"notes": ["The bands are r²SCAN's, corrected by a fit to HSE06's own levels at 48 k-points. Near the edges the fit misses a point that is left out of it by about 2 meV, on average.", "The bands have a gap of 5.00 eV, against a gap of 4.08 eV in r²SCAN with spin–orbit coupling.", "Within 0.3 eV of their top, the valence bands have maxima at the zone-boundary point k = (0, 1, 0) (one valley). Here k is in the reciprocal axes of the conventional cell. Valleys with a barrier of under 15 meV between them count as one.", "The values without an axis are for grains of all orientations side by side. In so low a symmetry the axes are the conductivity's principal ones, which are found anew at each doping and temperature. It can conduct under 5% as well along the third as it does at best, so the coefficient there is of little use.", "The remaining notes are on the crystal's structure and ground state.", "The crystal lies 77 meV per atom above another structure of this formula, one from our own calculations in space group Ama2."]}, "run_times": {"this_property": ["r²SCAN+SOC single point with band energies, 6 runs (14 atoms, 60 k-points): from 9 s (bands at 19 k-points) to 39 s (bands at 117 k-points) on 16 vCPUs, summing to 2.9 min.", "Gaussian-process model of a hybrid's correction to the bands, 3 runs: 2 to 3 s each on 4 vCPUs, summing to 7 s.", "HSE06+SOC single point with band energies, 2 runs (14 atoms, 36 k-points, light settings): 81 s (bands at 15 k-points) and 2.8 min (bands at 19 k-points) on 16 vCPUs (Intel Xeon).", "BoltzTraP2, band interpolation and Boltzmann transport (14 atoms, 12 bands, 403 irreducible k-points): 8 s on 4 vCPUs (AMD EPYC).", "BoltzTraP2, band interpolation and search for valleys (14 atoms, 12 bands, 403 irreducible k-points): 6 s on 4 vCPUs (AMD EPYC).", "Together these used 1.9 vCPU-hours."]}}